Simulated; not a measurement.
{"formula": "WMoS4", "space_group": "Cmm2", "property": "point defect", "of": {"defect": "interstitial S"}, "method": {"name": "r²SCAN+rVV10 supercell at one k-point, searched from several starting structures in PBEsol, corrected for its size, and set against HSE06's band edges", "program": "VASP 6.6.1, with our DFT code for the band edges and the permittivity, and pydefect 0.10.1 for the correction", "known_error": "This sort of defect wasn't checked systematically, but donors' levels deeper than 0.1 eV were 0.4 eV from measured ones on average, and anion vacancies' 0.6 eV; formation energies were 0.5 eV off for Schottky and Frenkel pairs, nearly all in halides, and a like calculation of neutral oxygen vacancies was 0.8 eV off."}, "notes": ["Charges from 0 to −2 were calculated, in a supercell of 48 atoms whose images lie 9.6 Å apart. There, at one mean-value k-point, away from Γ, VASP relaxed nine defect structures with PBEsol, and then, with r²SCAN+rVV10, the best at each charge that the defect held. A relaxation stops, often at its first step in the second functional, once it is predicted to gain under 4 meV more in the first or 8 meV in the second, and that gain is counted. One that runs out of steps may have up to 50 meV left. The size correction (after Kumagai and Oba) uses a static permittivity of 5.3 to 14.0 by axis."], "caution": "Some of these results are doubtful; see the notes after them.", "values": {"host_band_gap_eV": 1.53, "stable_charges": [0], "further_charges_may_be_stable": true, "transition_levels": [], "formation_energy_with_fermi_level_at_valence_band_top_eV": {"0": 2.77, "-1": 4.9, "-2": 6.79}, "formation_energy_with_fermi_level_in_mid_gap_eV": 2.77, "growth_for_these_energies": {"favours_the_defect": "most", "chemical_potentials_from_elements_at_0_K_eV": {"S": 0.0}, "in_equilibrium_with": ["elemental S"]}, "opposite_growth": {"chemical_potentials_from_elements_at_0_K_eV": {"S": -1.38}, "in_equilibrium_with": ["elemental W", "solid MoS₂ from the Materials Project"], "adds_to_formation_energy_eV": 1.37}}, "structure": {"cell": {"a": 3.179, "b": 12.644, "c": 5.488}, "sites": [["W", "2a", 0, 0, 0], ["Mo", "2b", 0, 0.5, 0.4978], ["S", "4e", 0, 0.1233, 0.3318], ["S", "4e", 0, 0.3769, 0.833]], "relaxed_in": "r²SCAN+rVV10", "starting_structure": "a calculated one from the Open Quantum Materials Database"}, "ground_state": {"method": "r²SCAN+rVV10", "program": "our DFT code", "energy_above_hull_meV_per_atom": 3, "magnetic_order": "none"}, "notes_on_the_results": {"notes": ["Aligned by the mean electrostatic potential, HSE06's valence-band top lies 0.26 eV below r²SCAN+rVV10's, and its conduction-band bottom 0.19 eV above r²SCAN+rVV10's, whose gap is 1.08 eV with the supercell's settings. These values leave out spin–orbit coupling, which narrows the ground state's gap by 0.05 eV. Unless it is said below, a deep level stays put while those edges move, so its depth changes by that edge's shift.", "The defect is neutral at every Fermi level, with no level in the gap.", "At a charge of 0, it has 2 S at 2.05 to 2.14 Å.", "These energies put the crystal 3 meV per atom above its competing phases of other formulas, which is within the functional's error, so it is taken as level with them, which narrows the chemical potentials' range or fixes them.", "No run was made at a positive charge, since the search stops where PBEsol shows no level of the defect's own for more holes, so such a state isn't ruled out.", "At a charge of −1 and −2, where it isn't stable, the last carriers may be the band's own, which only so small a cell holds near the defect. Only its likeliest places were calculated, so a lower one may have been missed. Only the nearest neighbours are listed, so longer bonds may be left out.", "The remaining notes are on the crystal's structure and ground state.", "At its size, the gap in r²SCAN+rVV10 is typically 20 to 40% too narrow, by our tests, and can be under half the real one."]}, "run_times": {"this_property": ["Our DFT code, r²SCAN single point, 2 runs (6 atoms): 5 s (120 k-points) and 9 s (360 k-points) on 4 vCPUs (AMD EPYC).", "Our DFT code, r²SCAN single point with band energies, 4 runs (6 atoms): from 6 s (120 k-points, bands at 35 k-points) to 8 s (162 k-points, bands at 4 k-points) on 4 vCPUs (AMD EPYC), summing to 30 s.", "Our DFT code, HSE06 single point with band energies (6 atoms, 162 k-points, bands at 3 k-points): 60 s on 16 vCPUs (AMD EPYC).", "Our DFT code, r²SCAN DFPT Γ-point phonons, permittivity and Born charges with their ground state (6 atoms, 160 k-points, further k-points of its own for the field's response): 25 s on 16 vCPUs (AMD EPYC).", "pydefect, finite-size charge corrections, 6 runs: 2 to 3 s each on 4 vCPUs, summing to 16 s.", "Its runs, timed or not, include those on the perfect crystal, and any on an element, but not those behind its hull of competing phases."]}}